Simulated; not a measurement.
{"series": "XPS lines: Interstitial F at the interface, for orthorhombic Hf₀.₅Zr₀.₅O₂ between electrodes, by the electrode", "what_changes": "the electrode. The atom with the hole differs too, as each member says", "about": "These values are gathered from the members' own records, and the series may have further members that aren't given here. A pair of members is compared in the methods that have both. The methods disagree on it if two put it in opposite orders, each by more than any stated margin, and it's otherwise too close to tell if one is within that margin. Signs are counted likewise. A percentage is null where the mean size is within the margin. Agreement between methods doesn't show that they're right.", "quantities": [{"quantity": "the added atom's F 1s binding energy from the Fermi level, in eV", "methods_and_checks": ["XPS binding energies by ΔSCF in VASP 6.6.1, with plane waves to 420 eV and PAW potentials, in the meta-GGA r²SCAN, the meta-GGA LAK and the GGA PBEsol, each self-consistent. A binding energy is the total energy with one core electron taken from one atom, less the ground state's, with the atoms held. The valence electrons relax about the hole. The hole is spherical and has no spin, and the other core electrons are frozen, so there are no multiplets, spin–orbit splittings, satellites or widths. The structures were relaxed beforehand in our DFT code's r²SCAN. The runs have the one k-point (¼, ¼, 0), 0.2 eV of Gaussian smearing and no spin. The electron goes to the Fermi level, so the cell stays neutral. The hole's periodic images are removed by this study's own model of a Gaussian charge between grounded plates, with the oxide's calculated optical permittivity. The metal's electrons screen the hole, partly on its own atom, whose gain is counted in the bands within about 1 eV of the Fermi level. Holes are made only in the metal and within about 5.5 Å of it, since in so small a cell a further one and its images can pull the oxide's conduction band down to the Fermi level. The defect has the lowest form that a search found near its site, from starts that were built by rule or proposed by learned potentials. It's named as it was built, and its bonds show what it became. Only a few of the added and near atoms have a hole. Most near ones were picked for a bond to an added atom or for the largest change of their potential in our DFT code, so they aren't typical. The Fermi level sets its charge. Its own images are removed by that model too, with the static permittivity and a charge that is fitted to the far atoms' levels. Each binding energy is calculated as a difference from the same line in a gas, and put on an absolute scale by the measured F 1s at 694.23 eV in HF (as given in Huang, J. Chem. Theory Comput., 20, 7990, 2024). A shift uses no measured value. Against measurements, this study's HSE06 values (r²SCAN's at metals) were off on average by 0.32 eV (28.4%) in 55 shifts of atoms at interfaces or defects (with the right sign in 50 of the 51 of 0.3 eV or more), 0.33 eV (12.1%) in 16 shifts between layers (with the right sign in 16 of the 16 of 0.3 eV or more) and 0.42 eV (42% of a typical shift of 1 eV) in 38 lines counted from another element's or from a metal's Fermi level. Our marks are 25% with nine right signs in ten for each of the first two groups, and 0.5 eV for the third. By those, the first misses. Without GeO₂'s values, whose miss led us to change Ge's PAW file, the first group was 0.29 eV (26.6%) off, and the first misses. 49 more measured values have no calculated one. A measured peak's assignment to a bonding is itself often inferred, and some were measured on another shell, as Ga's and Ge's 3d. As a test of the frozen core, HSE06's shifts between gas molecules were set against all-electron ΔSCF in PySCF: F 1s was, on average over 9 shifts, 0.05 eV (3%) off, mostly too large. Each value is one atom's, in one small model, and atoms of one bonding differ by a few tenths of an eV in a glass. The core is frozen but for the hole."], "members": [{"member": "TiN(111) with 5.6 more O per nm²: interstitial F, 2.1 Å into the orthorhombic Hf₀.₅Zr₀.₅O₂ from the electrode's outer plane at interface 2: F375, added, with bonds to two Zr and one Ti", "r²SCAN": 685.95, "LAK": 686.07, "PBEsol": 685.79}, {"member": "TiN(111) with 5.6 more O per nm²: interstitial F, 2.4 Å into the orthorhombic Hf₀.₅Zr₀.₅O₂ from the electrode's outer plane at interface 1: F375, added, with bonds to three Hf and one Ti", "r²SCAN": 686.04, "LAK": 686.17, "PBEsol": 685.88}, {"member": "TiN(111): interstitial F, 1.1 Å outside the electrode's outer plane at interface 1: F357, added, with bonds to three Ti and one Zr", "r²SCAN": 687.07, "LAK": 687.24, "PBEsol": 686.8}, {"member": "W(001) with 6.0 more O per nm²: interstitial F, 2.5 Å into the orthorhombic Hf₀.₅Zr₀.₅O₂ from the electrode's outer plane at interface 1: F275, added, with bonds to two Zr", "note": "With the defect, the added F275 has taken the site of O264, which has moved by 2.2 Å; 8 bonds beyond the defect's own atoms have formed or broken, so the changes include a rearrangement of the stack.", "r²SCAN": 685.3, "LAK": 685.41, "PBEsol": 685.2}], "agreement": {"margin": 0.1, "all methods": {"on_each_member's_sign": {"agree": 4, "disagree": 0}, "on_each_pair's_order": {"agree": 5, "disagree": 0, "too_close_to_tell": 1}}, "LAK against r²SCAN": {"on_each_member's_sign": {"agree": 4, "disagree": 0}, "on_each_pair's_order": {"agree": 5, "disagree": 0, "too_close_to_tell": 1}, "mean_difference": 0.132, "mean_absolute_difference_as_percent_of_the_mean_size": 0.0, "mean_absolute_difference_in_changes_between_members_as_percent_of_their_mean_size": 3.5}, "PBEsol against r²SCAN": {"on_each_member's_sign": {"agree": 4, "disagree": 0}, "on_each_pair's_order": {"agree": 5, "disagree": 0, "too_close_to_tell": 1}, "mean_difference": -0.173, "mean_absolute_difference_as_percent_of_the_mean_size": 0.0, "mean_absolute_difference_in_changes_between_members_as_percent_of_their_mean_size": 9.4}}}, {"quantity": "the change that the defect makes in an atom's O 1s binding energy, in eV", "methods_and_checks": ["XPS binding energies by ΔSCF in VASP 6.6.1, with plane waves to 420 eV and PAW potentials, in the meta-GGA r²SCAN, the meta-GGA LAK and the GGA PBEsol, each self-consistent. A binding energy is the total energy with one core electron taken from one atom, less the ground state's, with the atoms held. The valence electrons relax about the hole. The hole is spherical and has no spin, and the other core electrons are frozen, so there are no multiplets, spin–orbit splittings, satellites or widths. The structures were relaxed beforehand in our DFT code's r²SCAN. The runs have the one k-point (¼, ¼, 0), 0.2 eV of Gaussian smearing and no spin. The electron goes to the Fermi level, so the cell stays neutral. The hole's periodic images are removed by this study's own model of a Gaussian charge between grounded plates, with the oxide's calculated optical permittivity. The metal's electrons screen the hole, partly on its own atom, whose gain is counted in the bands within about 1 eV of the Fermi level. Holes are made only in the metal and within about 5.5 Å of it, since in so small a cell a further one and its images can pull the oxide's conduction band down to the Fermi level. The defect has the lowest form that a search found near its site, from starts that were built by rule or proposed by learned potentials. It's named as it was built, and its bonds show what it became. Only a few of the added and near atoms have a hole. Most near ones were picked for a bond to an added atom or for the largest change of their potential in our DFT code, so they aren't typical. The Fermi level sets its charge. Its own images are removed by that model too, with the static permittivity and a charge that is fitted to the far atoms' levels. Each binding energy is calculated as a difference from the same line in a gas, and put on an absolute scale by the measured O 1s at 539.9 eV in H₂O (as given in Huang, J. Chem. Theory Comput., 20, 7990, 2024). A shift uses no measured value. Against measurements, this study's HSE06 values (r²SCAN's at metals) were off on average by 0.32 eV (28.4%) in 55 shifts of atoms at interfaces or defects (with the right sign in 50 of the 51 of 0.3 eV or more), 0.33 eV (12.1%) in 16 shifts between layers (with the right sign in 16 of the 16 of 0.3 eV or more) and 0.42 eV (42% of a typical shift of 1 eV) in 38 lines counted from another element's or from a metal's Fermi level. Our marks are 25% with nine right signs in ten for each of the first two groups, and 0.5 eV for the third. By those, the first misses. Without GeO₂'s values, whose miss led us to change Ge's PAW file, the first group was 0.29 eV (26.6%) off, and the first misses. 49 more measured values have no calculated one. A measured peak's assignment to a bonding is itself often inferred, and some were measured on another shell, as Ga's and Ge's 3d. Of the shifts in the first two groups, O's 12 were 0.50 eV (32.1%) off. As a test of the frozen core, HSE06's shifts between gas molecules were set against all-electron ΔSCF in PySCF: O 1s was, on average over 15 shifts, 0.02 eV (1%) off. Each value is one atom's, in one small model, and atoms of one bonding differ by a few tenths of an eV in a glass. The core is frozen but for the hole."], "members": [{"member": "TiN(111) with 5.6 more O per nm²: interstitial F, 2.1 Å into the orthorhombic Hf₀.₅Zr₀.₅O₂ from the electrode's outer plane at interface 2: O348, 2.3 Å from the defect's centre, with bonds to two Ti and two Zr", "r²SCAN": -0.72, "LAK": -0.75, "PBEsol": -0.66}, {"member": "TiN(111) with 5.6 more O per nm²: interstitial F, 2.4 Å into the orthorhombic Hf₀.₅Zr₀.₅O₂ from the electrode's outer plane at interface 1: O150, 2.2 Å from the defect's centre, with bonds to three Ti and one Hf", "r²SCAN": -0.73, "LAK": -0.75, "PBEsol": -0.66}, {"member": "W(001) with 6.0 more O per nm²: interstitial F, 2.5 Å into the orthorhombic Hf₀.₅Zr₀.₅O₂ from the electrode's outer plane at interface 1: O106, 2.8 Å from the defect's centre, with bonds to two Hf and two Zr", "note": "With the defect, the added F275 has taken the site of O264, which has moved by 2.2 Å; 8 bonds beyond the defect's own atoms have formed or broken, so the changes include a rearrangement of the stack.", "r²SCAN": -0.41, "LAK": -0.43, "PBEsol": -0.37}], "agreement": {"margin": 0.1, "all methods": {"on_each_member's_sign": {"agree": 3, "disagree": 0}, "on_each_pair's_order": {"agree": 2, "disagree": 0, "too_close_to_tell": 1}}, "LAK against r²SCAN": {"on_each_member's_sign": {"agree": 3, "disagree": 0}, "on_each_pair's_order": {"agree": 2, "disagree": 0, "too_close_to_tell": 1}, "mean_difference": -0.0233, "mean_absolute_difference_as_percent_of_the_mean_size": 3.8, "mean_absolute_difference_in_changes_between_members_as_percent_of_their_mean_size": 3.1}, "PBEsol against r²SCAN": {"on_each_member's_sign": {"agree": 3, "disagree": 0}, "on_each_pair's_order": {"agree": 2, "disagree": 0, "too_close_to_tell": 1}, "mean_difference": 0.0567, "mean_absolute_difference_as_percent_of_the_mean_size": 9.1, "mean_absolute_difference_in_changes_between_members_as_percent_of_their_mean_size": 9.4}}}, {"quantity": "the change that the defect makes in an atom's Ti 2p binding energy, in eV", "methods_and_checks": ["XPS binding energies by ΔSCF in VASP 6.6.1, with plane waves to 420 eV and PAW potentials, in the meta-GGA r²SCAN, the meta-GGA LAK and the GGA PBEsol, each self-consistent. A binding energy is the total energy with one core electron taken from one atom, less the ground state's, with the atoms held. The valence electrons relax about the hole. The hole is spherical and has no spin, and the other core electrons are frozen, so there are no multiplets, spin–orbit splittings, satellites or widths. The structures were relaxed beforehand in our DFT code's r²SCAN. The runs have the one k-point (¼, ¼, 0), 0.2 eV of Gaussian smearing and no spin. The electron goes to the Fermi level, so the cell stays neutral. The hole's periodic images are removed by this study's own model of a Gaussian charge between grounded plates, with the oxide's calculated optical permittivity. The metal's electrons screen the hole, partly on its own atom, whose gain is counted in the bands within about 1 eV of the Fermi level. Holes are made only in the metal and within about 5.5 Å of it, since in so small a cell a further one and its images can pull the oxide's conduction band down to the Fermi level. The defect has the lowest form that a search found near its site, from starts that were built by rule or proposed by learned potentials. It's named as it was built, and its bonds show what it became. Only a few of the added and near atoms have a hole. Most near ones were picked for a bond to an added atom or for the largest change of their potential in our DFT code, so they aren't typical. The Fermi level sets its charge. Its own images are removed by that model too, with the static permittivity and a charge that is fitted to the far atoms' levels. Each binding energy is calculated as a difference from the same line in a gas, and put on an absolute scale by the measured Ti 2p₃/₂ at 465.4 eV in TiCl₄ (as given in Kahk, Faraday Discuss., 236, 364, 2022). A shift uses no measured value. Against measurements, this study's HSE06 values (r²SCAN's at metals) were off on average by 0.32 eV (28.4%) in 55 shifts of atoms at interfaces or defects (with the right sign in 50 of the 51 of 0.3 eV or more), 0.33 eV (12.1%) in 16 shifts between layers (with the right sign in 16 of the 16 of 0.3 eV or more) and 0.42 eV (42% of a typical shift of 1 eV) in 38 lines counted from another element's or from a metal's Fermi level. Our marks are 25% with nine right signs in ten for each of the first two groups, and 0.5 eV for the third. By those, the first misses. Without GeO₂'s values, whose miss led us to change Ge's PAW file, the first group was 0.29 eV (26.6%) off, and the first misses. 49 more measured values have no calculated one. A measured peak's assignment to a bonding is itself often inferred, and some were measured on another shell, as Ga's and Ge's 3d. As a test of the frozen core, HSE06's shifts between gas molecules were set against all-electron ΔSCF in PySCF: Ti 2p was, in one shift, 0.29 eV (7%) too large. Each value is one atom's, in one small model, and atoms of one bonding differ by a few tenths of an eV in a glass. The core is frozen but for the hole."], "members": [{"member": "TiN(111) with 5.6 more O per nm²: interstitial F, 2.1 Å into the orthorhombic Hf₀.₅Zr₀.₅O₂ from the electrode's outer plane at interface 2: Ti19, bonded to the added F, with bonds to three N, one F and one O", "r²SCAN": -0.12, "LAK": -0.11, "PBEsol": -0.13}, {"member": "TiN(111) with 5.6 more O per nm²: interstitial F, 2.4 Å into the orthorhombic Hf₀.₅Zr₀.₅O₂ from the electrode's outer plane at interface 1: Ti132, bonded to the added F, with bonds to three N, two O and one F", "r²SCAN": -0.06, "LAK": -0.06, "PBEsol": -0.07}, {"member": "TiN(111): interstitial F, 1.1 Å outside the electrode's outer plane at interface 1: Ti132, bonded to the added F, with bonds to three N, two O and one F", "r²SCAN": 0.08, "LAK": 0.05, "PBEsol": 0.12}], "agreement": {"margin": 0.1, "all methods": {"on_each_member's_sign": {"agree": 1, "disagree": 0, "too_close_to_tell": 2}, "on_each_pair's_order": {"agree": 2, "disagree": 0, "too_close_to_tell": 1}}, "LAK against r²SCAN": {"on_each_member's_sign": {"agree": 1, "disagree": 0, "too_close_to_tell": 2}, "on_each_pair's_order": {"agree": 2, "disagree": 0, "too_close_to_tell": 1}, "mean_difference": -0.00667, "mean_absolute_difference_as_percent_of_the_mean_size": null, "mean_absolute_difference_in_changes_between_members_as_percent_of_their_mean_size": 20.0}, "PBEsol against r²SCAN": {"on_each_member's_sign": {"agree": 1, "disagree": 0, "too_close_to_tell": 2}, "on_each_pair's_order": {"agree": 2, "disagree": 0, "too_close_to_tell": 1}, "mean_difference": 0.00667, "mean_absolute_difference_as_percent_of_the_mean_size": null, "mean_absolute_difference_in_changes_between_members_as_percent_of_their_mean_size": 25.0}}}, {"quantity": "the change that the defect makes in an atom's Zr 3d binding energy, in eV", "methods_and_checks": ["XPS binding energies by ΔSCF in VASP 6.6.1, with plane waves to 420 eV and PAW potentials, in the meta-GGA r²SCAN, the meta-GGA LAK and the GGA PBEsol, each self-consistent. A binding energy is the total energy with one core electron taken from one atom, less the ground state's, with the atoms held. The valence electrons relax about the hole. The hole is spherical and has no spin, and the other core electrons are frozen, so there are no multiplets, spin–orbit splittings, satellites or widths. The structures were relaxed beforehand in our DFT code's r²SCAN. The runs have the one k-point (¼, ¼, 0), 0.2 eV of Gaussian smearing and no spin. The electron goes to the Fermi level, so the cell stays neutral. The hole's periodic images are removed by this study's own model of a Gaussian charge between grounded plates, with the oxide's calculated optical permittivity. The metal's electrons screen the hole, partly on its own atom, whose gain is counted in the bands within about 1 eV of the Fermi level. Holes are made only in the metal and within about 5.5 Å of it, since in so small a cell a further one and its images can pull the oxide's conduction band down to the Fermi level. The defect has the lowest form that a search found near its site, from starts that were built by rule or proposed by learned potentials. It's named as it was built, and its bonds show what it became. Only a few of the added and near atoms have a hole. Most near ones were picked for a bond to an added atom or for the largest change of their potential in our DFT code, so they aren't typical. The Fermi level sets its charge. Its own images are removed by that model too, with the static permittivity and a charge that is fitted to the far atoms' levels. Each binding energy is calculated as a difference from the same line in a gas. A shift uses no measured value. Against measurements, this study's HSE06 values (r²SCAN's at metals) were off on average by 0.32 eV (28.4%) in 55 shifts of atoms at interfaces or defects (with the right sign in 50 of the 51 of 0.3 eV or more), 0.33 eV (12.1%) in 16 shifts between layers (with the right sign in 16 of the 16 of 0.3 eV or more) and 0.42 eV (42% of a typical shift of 1 eV) in 38 lines counted from another element's or from a metal's Fermi level. Our marks are 25% with nine right signs in ten for each of the first two groups, and 0.5 eV for the third. By those, the first misses. Without GeO₂'s values, whose miss led us to change Ge's PAW file, the first group was 0.29 eV (26.6%) off, and the first misses. 49 more measured values have no calculated one. A measured peak's assignment to a bonding is itself often inferred, and some were measured on another shell, as Ga's and Ge's 3d. As a test of the frozen core, HSE06's shifts between gas molecules were set against all-electron ΔSCF in PySCF: Zr 3d was, in one shift, 0.09 eV (4%) too large. Each value is one atom's, in one small model, and atoms of one bonding differ by a few tenths of an eV in a glass. The core is frozen but for the hole."], "members": [{"member": "TiN(111) with 5.6 more O per nm²: interstitial F, 2.1 Å into the orthorhombic Hf₀.₅Zr₀.₅O₂ from the electrode's outer plane at interface 2: Zr341, bonded to the added F, with bonds to six O and one F", "note": "In r²SCAN, LAK and PBEsol the hole on Zr341 with the defect takes much of an electron from the metal, so its line is a well-screened state's, up to about 1 eV under the poorly screened one. In r²SCAN, LAK and PBEsol the hole on Zr341 in the clean stack takes much of an electron from the metal, so its line is a well-screened state's, up to about 1 eV under the poorly screened one.", "r²SCAN": -0.06, "LAK": -0.02, "PBEsol": -0.08}, {"member": "TiN(111): interstitial F, 1.1 Å outside the electrode's outer plane at interface 1: Zr160, bonded to the added F, with bonds to six O and one F", "note": "In r²SCAN, LAK and PBEsol the hole on Zr160 with the defect takes much of an electron from the metal, so its line is a well-screened state's, up to about 1 eV under the poorly screened one. In r²SCAN, LAK and PBEsol the hole on Zr160 in the clean stack takes much of an electron from the metal, so its line is a well-screened state's, up to about 1 eV under the poorly screened one.", "r²SCAN": 0.52, "LAK": 0.54, "PBEsol": 0.43}, {"member": "W(001) with 6.0 more O per nm²: interstitial F, 2.5 Å into the orthorhombic Hf₀.₅Zr₀.₅O₂ from the electrode's outer plane at interface 1: Zr91, bonded to the added F, with bonds to six O and one F", "note": "With the defect, the added F275 has taken the site of O264, which has moved by 2.2 Å; 8 bonds beyond the defect's own atoms have formed or broken, so the changes include a rearrangement of the stack. In r²SCAN, LAK and PBEsol the hole on Zr91 with the defect takes much of an electron from the metal, so its line is a well-screened state's, up to about 1 eV under the poorly screened one. In r²SCAN, LAK and PBEsol the hole on Zr91 in the clean stack takes much of an electron from the metal, so its line is a well-screened state's, up to about 1 eV under the poorly screened one.", "r²SCAN": 0.17, "LAK": 0.18, "PBEsol": 0.17}, {"member": "W(001) with 6.0 more O per nm²: interstitial F, 2.5 Å into the orthorhombic Hf₀.₅Zr₀.₅O₂ from the electrode's outer plane at interface 1: Zr92, bonded to the added F, with bonds to six O and one F", "note": "With the defect, the added F275 has taken the site of O264, which has moved by 2.2 Å; 8 bonds beyond the defect's own atoms have formed or broken, so the changes include a rearrangement of the stack. In r²SCAN, LAK and PBEsol the hole on Zr92 with the defect takes much of an electron from the metal, so its line is a well-screened state's, up to about 1 eV under the poorly screened one. In r²SCAN, LAK and PBEsol the hole on Zr92 in the clean stack takes much of an electron from the metal, so its line is a well-screened state's, up to about 1 eV under the poorly screened one.", "r²SCAN": -0.02, "LAK": -0.01, "PBEsol": -0.01}], "agreement": {"margin": 0.1, "all methods": {"on_each_member's_sign": {"agree": 2, "disagree": 0, "too_close_to_tell": 2}, "on_each_pair's_order": {"agree": 5, "disagree": 0, "too_close_to_tell": 1}}, "LAK against r²SCAN": {"on_each_member's_sign": {"agree": 2, "disagree": 0, "too_close_to_tell": 2}, "on_each_pair's_order": {"agree": 5, "disagree": 0, "too_close_to_tell": 1}, "mean_difference": 0.02, "mean_absolute_difference_as_percent_of_the_mean_size": 10.4, "mean_absolute_difference_in_changes_between_members_as_percent_of_their_mean_size": 5.2}, "PBEsol against r²SCAN": {"on_each_member's_sign": {"agree": 2, "disagree": 0, "too_close_to_tell": 2}, "on_each_pair's_order": {"agree": 5, "disagree": 0, "too_close_to_tell": 1}, "mean_difference": -0.025, "mean_absolute_difference_as_percent_of_the_mean_size": 15.6, "mean_absolute_difference_in_changes_between_members_as_percent_of_their_mean_size": 16.6}}}]}